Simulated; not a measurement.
{"formula": "RbSmS2", "space_group": "R-3m", "property": "electric field gradients and quadrupole couplings", "method": {"name": "r²SCAN+rVV10", "program": "our DFT code", "known_error": "In our tests on 74 crystals, 83 quadrupole couplings of various elements lay typically 10% from the measured ones, and within 25% four times in five, though small ones can be far off."}, "notes": ["The gradients are for atoms at rest. Vzz is the tensor's principal value of largest size. A coupling is the size of eQVzz/h, for the isotope's tabulated quadrupole moment Q (Stone, IAEA, INDC(NDS)-0833, 2021).", "Any hyperfine field from the 4f moments of Sm is left out.", "The remaining notes are on the crystal's structure and ground state.", "Sm is calculated as trivalent, with its 4f electrons held in the core, so their moment and levels are left out. Its PAW file is pslibrary's, regenerated with an added f projector that was set by agreement with VASP.", "The gap in r²SCAN+rVV10 is usually too narrow, but the 4f levels that are left out, above all Pr's and Tb's, can really lie inside a wide gap, and make the real one narrower still."], "structure": {"cell": {"a": 4.132, "c": 22.868}, "sites": [["Rb", "3a", 0, 0, 0], ["Sm", "3b", 0, 0, 0.5], ["S", "6c", 0, 0, 0.2326]], "relaxed_in": "r²SCAN+rVV10", "starting_structure": "a measured one from the Crystallography Open Database"}, "values": {"sites": {"Rb": {"Vzz_1e21_V_per_m2": -5.97, "asymmetry": 0.0, "Vzz_axis": "along c", "isotope": "87Rb", "quadrupole_coupling_size_MHz": 19.3, "highest_NQR_line_MHz": 9.64}, "Sm": {"Vzz_1e21_V_per_m2": null}, "S": {"Vzz_1e21_V_per_m2": 0.015, "asymmetry": 0.0, "isotope": "33S", "quadrupole_coupling_size_MHz": 0.025, "highest_NQR_line_MHz": 0.013}}}, "ground_state": {"method": "r²SCAN+rVV10", "program": "our DFT code", "energy_above_hull_meV_per_atom": 0, "magnetic_order_without_4f_moments": "none"}, "notes_on_the_results": {"notes": ["In 10²¹ V/m², Vzz comes out as +4.48 (asymmetry 0.00) at Sm. That isn't given as a value, since the 4f electrons are frozen as a round shell, which leaves out their own gradient."]}, "run_times": {"this_property": ["Our DFT code, r²SCAN+rVV10 single point with electric field gradients (4 atoms, 392 k-points): 6 s on 4 vCPUs (AMD EPYC)."]}}